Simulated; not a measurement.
{"material": "amorphous SiO₂/largely crystalline HfO₂ with an oxide layer of 75% V and 25% Sn", "family": "dipole layers between amorphous silica and largely crystalline hafnia", "design": {"dopant": "Sn", "codopant": "V", "share": 75}, "added_cations_1e14_per_cm2": {"Sn": 1.81, "V": 5.44}, "method": "Learned potentials made this structure. NEP89 quenched the two films, and PET-MAD relaxed them, and then, with every mass set to 25 u, melted the middle of the stack at 5000 K, held it at 3200 K for 4.5 ps, cooled it to 1400 K in 9 ps and then to 100 K, and relaxed it. r²SCAN at 500 eV (PAW, Γ point, dipole correction) then relaxed it for up to 12 steps, towards 0.12 eV/Å. Atoms tagged 0 stayed where the potentials put them, and those tagged 2 moved as one body. The undoped stacks' and crystalline oxides' values were calculated beforehand in the DFT code, with the same PAW files. A threshold shift is the vacuum step of a blank, which is the same stack with a layer of HfO₂, less this stack's.", "check_against_measurements": "This method missed its check: for six elements, differences between mean shifts were 0.32 V off, where 0.25 was allowed and predicting no change gives 0.44. That supports a large change's direction, and not its size. The other quantities are unchecked. No measured shift was compared for Sn. No measured shift was compared for V.", "limits": "There is no silicon channel, gate metal or fixed charge, and the layer was put at the interface by hand. The potentials have no explicit long-range electrostatics. PET-MAD's energies favour large dipoles more than r²SCAN's do, so it probably exaggerates differences between layers. The slab's free faces can set its gap. The melt's height is fixed by an assumed volume for each oxide, which the added thickness mostly repeats.", "note": "This is one small glass. Its step scatters from glass to glass by 0.6 to 1.2 V, depending on the layer, so only the mean of many is a prediction. A state's shares are as the DFT code divides it among the atoms, and another division would give other shares.", "zero_of_the_shifts": "The blank only adds HfO₂ to HfO₂, which should shift nothing, yet its vacuum step lies 0.26 ± 0.05 V from that of the stack with no layer, for an unknown cause. So the zero of these shifts is unsure by about that much, and those from the blank were mostly more negative than the measured ones. This layer's mean shift is negative from the blank and positive from the stack with no layer, so the calculation doesn't show which way it moves a threshold.", "threshold_shift_of_all_cells_V": {"mean": -0.144, "standard_error": 0.078, "cells": 119, "mean_from_the_stack_with_no_layer": 0.134}, "r2SCAN": {"vacuum_step_hafnia_less_silica_eV": -0.835, "slab_gap_eV": 1.977, "highest_filled_state_shares": {"O": 0.95, "Si": 0.0, "Hf": 0.05, "V": 0.0, "Sn": 0.0}, "lowest_empty_state_shares": {"O": 0.28, "Si": 0.01, "Hf": 0.01, "V": 0.69, "Sn": 0.0}, "threshold_shift_V": -1.551, "largest_force_left_eV_per_angstrom": 0.105, "dopants": {"Sn": {"effective_coordination_number": 4.25, "oxygen_bond_angstrom": 1.958, "share_of_its_oxygens_on_Si": 0.62, "share_of_its_oxygens_on_Hf": 0.12}, "V": {"effective_coordination_number": 3.97, "oxygen_bond_angstrom": 1.715, "share_of_its_oxygens_on_Si": 0.17, "share_of_its_oxygens_on_Hf": 0.71}}, "Si_O_Si_bridges": 42, "oxygens_on_one_Si": 12, "O_O_bonds": 0}, "structure_from_the_learned_potentials": {"cell_angstrom": [10.5, 10.5, 30.0], "elements": "O Si Si Si O O O Si O O O Si Si O Si O Si Si Si O Si O O Si O O O Si Si O O O O O Si O O Si O O Si O O O O Si O O Si O O O O Si O Si O O O Si Si O O Si O O O O O O O O Hf O O Hf O O O O Hf O O Hf Hf O Hf O O O Hf O Hf O O O O O Hf O Hf O O O Hf O O Hf O O Hf Hf O O Hf O O O O Hf Hf O O O O Hf O Hf O O Hf O O O Hf O O O Hf O Hf O O Hf V V V O Sn O V O O O O O O O O O Sn O O V O V O O O O O", "tags": "111000111110010001101110010110011100010110000011001010110000011100100001212122111212211222111112212121112212111121222211221111222212112222221121111111111111111111111111111", "positions_angstrom": [[3.33, 3.795, 12.486], [4.41, 4.414, 11.474], [6.424, 7.307, 9.254], [1.159, 3.825, 6.065], [6.919, 7.622, 6.081], [6.469, 1.469, 6.302], [10.156, 4.035, 9.931], [10.38, 2.651, 10.762], [9.533, 5.147, 13.988], [7.425, 1.59, 11.269], [1.895, 6.592, 13.33], [8.874, 3.632, 6.39], [10.361, 4.846, 8.566], [1.243, 3.033, 13.85], [3.841, 4.795, 5.869], [1.033, 4.197, 7.652], [7.846, 0.888, 6.98], [7.362, 0.414, 10.125], [4.607, 9.649, 10.015], [4.77, 3.497, 5.47], [6.316, 6.55, 11.946], [9.428, 7.641, 11.978], [9.557, 2.725, 12.112], [8.081, 8.376, 6.964], [1.217, 0.791, 8.302], [7.588, 2.943, 13.728], [1.856, 8.238, 7.482], [2.401, 10.202, 12.045], [0.46, 0.026, 9.509], [8.982, 2.022, 6.684], [10.392, 9.069, 8.934], [5.786, 3.595, 11.8], [5.313, 8.214, 9.984], [4.278, 8.024, 13.742], [2.26, 1.358, 7.199], [3.602, 4.779, 7.468], [3.718, 9.927, 8.692], [8.268, 8.766, 12.234], [2.317, 4.683, 5.276], [9.964, 1.251, 9.995], [2.156, 2.673, 12.581], [7.567, 8.204, 8.524], [1.594, 2.268, 6.05], [10.159, 4.002, 5.439], [4.715, 6.122, 5.547], [6.066, 3.047, 6.353], [4.779, 5.975, 11.736], [5.757, 0.254, 10.039], [0.318, 7.854, 7.958], [0.245, 6.421, 8.732], [9.322, 3.551, 18.273], [8.157, 9.908, 6.423], [1.461, 2.67, 11.106], [4.162, 3.597, 8.41], [8.144, 9.707, 10.9], [2.698, 7.887, 13.929], [7.372, 3.883, 5.829], [3.384, 2.216, 8.011], [7.768, 0.681, 8.565], [3.17, 9.232, 7.316], [5.41, 7.195, 6.557], [4.036, 4.066, 9.94], [6.979, 6.345, 10.438], [9.663, 9.425, 14.947], [5.585, 6.609, 8.072], [2.811, 0.039, 6.423], [3.769, 9.706, 11.369], [9.612, 7.793, 6.837], [8.996, 4.578, 7.713], [4.389, 8.449, 6.625], [5.712, 3.369, 7.925], [1.407, 3.806, 18.998], [4.215, 0.054, 24.295], [1.964, 9.177, 13.227], [5.687, 0.055, 22.91], [2.785, 0.214, 20.335], [2.922, 8.811, 24.667], [8.208, 7.053, 22.716], [6.092, 1.873, 16.424], [4.104, 4.827, 19.919], [1.278, 7.15, 17.116], [8.211, 3.554, 22.717], [2.102, 8.838, 20.922], [4.215, 3.554, 24.298], [6.799, 5.307, 23.201], [9.753, 8.893, 20.991], [8.421, 3.598, 20.432], [5.682, 7.055, 22.908], [0.116, 1.804, 24.718], [0.116, 8.805, 24.72], [1.644, 0.421, 16.596], [4.844, 7.351, 20.284], [2.604, 3.534, 20.596], [1.119, 2.325, 16.851], [9.33, 5.348, 20.531], [2.962, 0.055, 22.709], [5.363, 8.803, 24.723], [7.115, 8.707, 21.068], [9.467, 3.554, 24.298], [8.762, 9.392, 16.34], [1.549, 5.308, 23.196], [5.066, 8.516, 17.54], [6.868, 1.821, 21.141], [5.79, 9.894, 15.295], [1.552, 1.806, 23.194], [0.431, 7.057, 22.905], [5.044, 5.869, 15.35], [6.802, 1.804, 23.203], [1.701, 1.785, 21.102], [7.11, 0.124, 19.075], [7.75, 3.072, 16.945], [8.764, 7.297, 20.59], [5.687, 3.555, 22.911], [1.81, 5.394, 21.11], [1.551, 8.807, 23.193], [0.436, 0.056, 22.904], [0.114, 5.306, 24.72], [5.36, 5.306, 24.724], [10.334, 7.906, 14.931], [2.8, 7.035, 20.486], [9.465, 7.055, 24.297], [8.213, 0.048, 22.717], [6.985, 7.407, 15.303], [2.527, 6.967, 18.541], [4.73, 10.232, 19.951], [6.028, 8.837, 19.219], [2.96, 3.557, 22.714], [9.47, 0.052, 24.297], [8.174, 5.307, 24.671], [8.176, 1.807, 24.672], [5.802, 1.579, 19.576], [2.92, 5.31, 24.667], [7.99, 8.164, 18.784], [9.236, 2.6, 15.758], [6.801, 8.805, 23.201], [2.956, 7.064, 22.711], [0.435, 3.557, 22.905], [2.924, 1.807, 24.666], [4.212, 7.056, 24.296], [5.364, 1.804, 24.723], [8.623, 0.059, 20.612], [6.22, 5.973, 18.464], [8.174, 8.804, 24.674], [4.98, 7.972, 15.666], [6.584, 2.314, 12.602], [5.162, 0.908, 15.307], [5.545, 5.743, 19.897], [9.702, 10.319, 18.784], [9.773, 3.206, 13.984], [0.728, 5.163, 16.752], [0.474, 3.703, 17.628], [10.215, 7.36, 18.442], [8.7, 9.573, 13.602], [3.51, 0.73, 15.737], [0.741, 9.116, 17.124], [7.411, 4.749, 16.082], [6.798, 8.054, 12.383], [2.688, 1.143, 12.717], [6.875, 5.642, 13.188], [2.251, 0.299, 18.479], [10.439, 6.705, 13.368], [3.946, 2.153, 19.98], [6.937, 3.126, 18.876], [6.664, 5.814, 14.942], [9.386, 1.886, 20.623], [9.473, 8.934, 17.904], [0.248, 0.108, 15.079], [6.781, 5.179, 21.01], [2.695, 7.84, 15.615], [1.301, 10.181, 10.853], [5.423, 1.445, 13.602]]}, "structure_after_r2SCAN": {"cell_angstrom": [10.5, 10.5, 30.0], "elements": "O Si Si Si O O O Si O O O Si Si O Si O Si Si Si O Si O O Si O O O Si Si O O O O O Si O O Si O O Si O O O O Si O O Si O O O O Si O Si O O O Si Si O O Si O O O O O O O O Hf O O Hf O O O O Hf O O Hf Hf O Hf O O O Hf O Hf O O O O O Hf O Hf O O O Hf O O Hf O O Hf Hf O O Hf O O O O Hf Hf O O O O Hf O Hf O O Hf O O O Hf O O O Hf O Hf O O Hf V V V O Sn O V O O O O O O O O O Sn O O V O V O O O O O", "tags": "111000111110010001101110010110011100010110000011001010110000011100100001212122111212211222111112212121112212111121222211221111222212112222221121111111111111111111111111111", "positions_angstrom": [[3.407, 3.791, 12.462], [4.433, 4.448, 11.424], [6.419, 7.317, 9.248], [1.159, 3.825, 6.065], [6.919, 7.622, 6.081], [6.469, 1.469, 6.302], [10.148, 4.047, 9.938], [10.413, 2.65, 10.732], [9.53, 5.16, 13.867], [7.458, 1.586, 11.249], [1.892, 6.625, 13.267], [8.874, 3.632, 6.39], [10.361, 4.846, 8.566], [1.288, 3.159, 13.774], [3.841, 4.795, 5.869], [1.033, 4.197, 7.652], [7.846, 0.888, 6.98], [7.354, 0.419, 10.107], [4.611, 9.672, 10.01], [4.77, 3.497, 5.47], [6.285, 6.596, 11.923], [9.424, 7.638, 11.944], [9.627, 2.629, 12.104], [8.081, 8.376, 6.964], [1.217, 0.791, 8.302], [7.602, 3.061, 13.591], [1.856, 8.238, 7.482], [2.392, 10.24, 12.018], [0.45, 0.029, 9.495], [8.982, 2.022, 6.684], [10.392, 9.069, 8.934], [5.85, 3.673, 11.639], [5.322, 8.24, 9.98], [4.304, 8.021, 13.68], [2.26, 1.358, 7.199], [3.602, 4.779, 7.468], [3.718, 9.927, 8.692], [8.274, 8.775, 12.155], [2.317, 4.683, 5.276], [9.97, 1.268, 9.96], [2.188, 2.721, 12.525], [7.567, 8.204, 8.524], [1.594, 2.268, 6.05], [10.159, 4.002, 5.439], [4.715, 6.122, 5.547], [6.066, 3.047, 6.353], [4.751, 6.018, 11.689], [5.747, 0.292, 10.035], [0.318, 7.854, 7.958], [0.245, 6.421, 8.732], [9.364, 3.783, 18.036], [8.157, 9.908, 6.423], [1.503, 2.716, 11.045], [4.162, 3.597, 8.41], [8.137, 9.685, 10.811], [2.72, 7.909, 13.857], [7.372, 3.883, 5.829], [3.384, 2.216, 8.011], [7.768, 0.681, 8.565], [3.17, 9.232, 7.316], [5.41, 7.195, 6.557], [3.99, 4.091, 9.918], [6.97, 6.356, 10.432], [9.694, 9.593, 14.771], [5.585, 6.609, 8.072], [2.811, 0.039, 6.423], [3.767, 9.751, 11.354], [9.612, 7.793, 6.837], [8.996, 4.578, 7.713], [4.389, 8.449, 6.625], [5.712, 3.369, 7.925], [1.471, 4.209, 18.708], [4.205, 0.501, 24.043], [1.975, 9.197, 13.178], [5.678, 0.502, 22.658], [2.76, 0.647, 20.114], [2.913, 9.259, 24.416], [8.198, 7.5, 22.464], [6.04, 1.946, 16.375], [4.107, 5.28, 19.805], [1.187, 7.424, 16.984], [8.201, 4.001, 22.465], [2.118, 9.258, 20.673], [4.206, 4.002, 24.046], [6.79, 5.754, 22.95], [9.735, 9.312, 20.708], [8.408, 4.002, 20.226], [5.673, 7.503, 22.656], [0.106, 2.251, 24.466], [0.106, 9.253, 24.469], [1.588, 0.729, 16.397], [4.883, 7.781, 19.998], [2.581, 3.97, 20.367], [1.095, 2.669, 16.557], [9.347, 5.729, 20.285], [2.952, 0.503, 22.458], [5.353, 9.25, 24.472], [7.11, 9.185, 20.811], [9.458, 4.001, 24.047], [8.749, 9.649, 16.125], [1.539, 5.756, 22.944], [4.997, 8.878, 17.373], [6.837, 2.261, 20.898], [5.725, 9.981, 15.108], [1.543, 2.254, 22.943], [0.422, 7.505, 22.654], [5.018, 5.914, 15.344], [6.793, 2.252, 22.952], [1.68, 2.223, 20.856], [7.102, 0.59, 18.809], [7.769, 3.082, 16.833], [8.772, 7.683, 20.33], [5.678, 4.003, 22.659], [1.788, 5.833, 20.863], [1.542, 9.254, 22.942], [0.427, 0.503, 22.653], [0.104, 5.753, 24.469], [5.351, 5.753, 24.472], [10.334, 8.047, 14.854], [2.841, 7.449, 20.271], [9.455, 7.502, 24.046], [8.204, 0.496, 22.466], [6.967, 7.461, 15.298], [2.496, 7.275, 18.349], [4.707, 10.686, 19.719], [6.015, 9.314, 19.0], [2.95, 4.004, 22.462], [9.46, 0.5, 24.045], [8.164, 5.754, 24.42], [8.166, 2.254, 24.421], [5.756, 2.02, 19.342], [2.91, 5.758, 24.415], [7.932, 8.539, 18.533], [9.152, 2.485, 15.595], [6.791, 9.252, 22.949], [2.946, 7.512, 22.46], [0.425, 4.004, 22.654], [2.914, 2.255, 24.415], [4.202, 7.504, 24.044], [5.354, 2.252, 24.472], [8.601, 0.475, 20.38], [6.099, 6.276, 18.106], [8.164, 9.252, 24.422], [4.966, 8.042, 15.618], [6.593, 2.398, 12.513], [5.137, 1.007, 15.206], [5.55, 6.161, 19.606], [9.625, 10.739, 18.483], [9.819, 3.221, 13.932], [0.623, 5.483, 16.49], [0.48, 4.026, 17.396], [10.155, 7.712, 18.339], [8.713, 9.665, 13.452], [3.477, 0.887, 15.602], [0.711, 9.41, 16.945], [7.451, 4.744, 15.941], [6.799, 8.09, 12.349], [2.656, 1.177, 12.696], [6.821, 5.692, 13.173], [2.161, 0.676, 18.272], [10.443, 6.75, 13.359], [3.903, 2.597, 19.711], [6.932, 3.548, 18.674], [6.631, 5.866, 14.923], [9.373, 2.292, 20.404], [9.433, 9.287, 17.712], [0.272, 0.287, 14.818], [6.821, 5.691, 20.722], [2.692, 7.914, 15.53], [1.288, 10.198, 10.838], [5.399, 1.609, 13.532]]}, "run_times": ["melt and quench of 2 cells with the learned potential PET-MAD, 64 runs (171 atoms): 2,137 to 6,844 s each on 4 vCPUs (AMD EPYC, Intel Xeon).", "r²SCAN relaxation, 128 runs (171 atoms): 112 to 1,856 s each on 16 vCPUs (AMD EPYC, Intel Xeon).", "HSE06 single point, 4 runs (171 atoms): 634 to 1,281 s each on 16 vCPUs (AMD EPYC, Intel Xeon)."]}